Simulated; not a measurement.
{"formula": "Li2VP2O7", "space_group": "P-1", "property": "magnetic ground state among collinear orders", "method": {"name": "r²SCAN+U (U = 1 eV on V)", "program": "dft", "known_error": "On oxides and halides with a U in our tests, it told rightly whether a magnet has a net moment or is an antiferromagnet in 158 of 184, missed measured ordered moments by 0.3 μB on average, and gave an order to 10 of 11 that really have none. Its competing phases and elements may have used any of our builds. Put on one zero, their energies agreed within 0.13 meV per atom in nine of ten, but about one magnetic run in fifty ended in another state."}, "notes": ["The moments are spins alone, and a site's is that within a sphere whose radius is about 0.4 of its atom's shortest bond.", "In our tests on oxides, the gap in r²SCAN with a U missed measured ones by 0.5 eV on average, and was about as often too wide as too narrow."], "caution": "Some of these results are doubtful; see the notes after them.", "structure": {"cell": {"a": 4.991, "b": 6.904, "c": 8.271, "alpha": 67.71, "beta": 86.86, "gamma": 87.3}, "sites": [["Li", "2i", 0.2079, 0.1699, 0.5046], ["Li", "2i", 0.2776, 0.2077, 0.937], ["V", "2i", 0.2553, 0.7768, 0.7773], ["P", "2i", 0.2163, 0.55, 0.1978], ["P", "2i", 0.2838, 0.891, 0.3171], ["O", "2i", 0.0749, 0.4783, 0.8305], ["O", "2i", 0.1159, 0.0502, 0.176], ["O", "2i", 0.209, 0.8885, 0.4984], ["O", "2i", 0.2024, 0.6602, 0.3398], ["O", "2i", 0.3644, 0.7009, 0.0375], ["O", "2i", 0.3679, 0.3449, 0.2885], ["O", "2i", 0.4143, 0.0884, 0.7264]], "relaxed_in": "r²SCAN+U (U = 1 eV on V)", "starting_structure": "a calculated one from the Materials Project"}, "values": {"magnetic_order": "antiferromagnetic", "kind_of_order_is_decided_in_this_method": true, "net_moment_μB_per_formula_unit": 0.0, "site_moments_μB": {"V": [2.28, -2.28]}, "list_of_orders": [{"order": "the ground state's order (spins opposed in none of the V–V pairs at 4.85 Å, all at 4.89 Å, all at 4.99 Å, none at 5.03 Å and none at 6.03 Å)", "energy_meV_per_magnetic_atom": -1.2}, {"order": "spins opposed in none of the V–V pairs at 4.85 Å, all at 4.89 Å, all at 4.99 Å, none at 5.03 Å and all at 6.03 Å", "energy_meV_per_magnetic_atom": -1.1}, {"order": "spins opposed in all of the V–V pairs at 4.85 Å, none at 4.89 Å, all at 4.99 Å, none at 5.03 Å and none at 6.03 Å", "energy_meV_per_magnetic_atom": -1.0}, {"order": "spins opposed in all of the V–V pairs at 4.85 Å, none at 4.89 Å, all at 4.99 Å, none at 5.03 Å and all at 6.03 Å", "energy_meV_per_magnetic_atom": -1.0}, {"order": "parallel spins", "energy_meV_per_magnetic_atom": 0}]}, "ground_state": {"method": "r²SCAN+U", "program": "dft", "energy_above_hull_meV_per_atom": 36}, "notes_on_the_results": {"notes": ["By their coarse meshes of k-points, the list's energies can be several meV off.", "Another structure of this formula, one from the Materials Project in space group P2_1, lies 9 meV per atom below the crystal.", "Spins are parallel out to 4.85 Å, and opposed in all of the V–V pairs at 4.89 Å and in all at 4.99 Å. The spins form (1 1 −1) layers 1.6 Å apart, two up and two down.", "This is the lowest state found from 17 collinear starts. The list's distances and energies, per V, are from rougher runs with fewer k-points, on the structure relaxed from parallel spins. With the full k-points, and relaxed only where that promised a gain, this state lies 1.2 meV per V below parallel spins. Relaxing this order promised next to no gain, so its structure is the one to which the parallel start relaxed. The list leaves out further states, from −0.8 up."]}}